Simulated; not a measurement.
{"formula": "TiNi", "space_group": "P4/mmm", "property": "relaxed structure and ground state", "method": {"name": "LAK", "program": "VASP 6.6.1", "in_general": "The crystal is relaxed with density functional theory in VASP, a plane-wave PAW code, using LAK, a meta-GGA functional, with spin. DFT starts from a learned potential's guess (PET-MAD or PET-OMat) where that lies near the starting structure, and from the starting structure too where the guess goes far. A few collinear magnetic orders are tried wherever a moment survives, and the relaxation keeps the starting symmetry unless such an order lowers it. All this is at 0 K, for perfectly ordered crystals, without zero-point energy, spin–orbit coupling, a Hubbard U or long-range dispersion forces. VASP gives the energies, forces and stresses, and our own optimiser moves the atoms and the cell, with the stress corrected for the finite cutoff."}, "caution": "Some of these results are doubtful; see the notes after them.", "structure": {"cell": {"a": 3.095, "c": 2.956}, "sites": [["Ti", "1a", 0, 0, 0], ["Ni", "1d", 0.5, 0.5, 0.5]], "relaxed_in": "LAK", "starting_structure": "a calculated one from the Materials Project", "before_relaxation": {"space_group": "Pm-3m", "cell": {"a": 2.988}, "sites": [["Ti", "1a", 0, 0, 0], ["Ni", "1b", 0.5, 0.5, 0.5]]}}, "values": {"volume_Å3_per_atom": 14.16, "density_g_per_cm3": 6.25, "formation_energy_eV_per_atom": -0.312, "band_gap_eV": 0.0, "magnetic_order": "antiferromagnetic", "net_spin_moment_μB_per_formula_unit": 0.0, "largest_atomic_spin_moment_μB": 0.94}, "notes_on_the_results": {"notes": ["Relaxed TiNi: space group P4/mmm, 2 atoms in the primitive cell, 14.16 Å³ per atom, 6.25 g/cm³", "The crystal began in space group Pm-3m with 2 atoms in the primitive cell, and lost some of that symmetry.", "Neighbours: Ti has 8 Ni at 2.64 Å and 6 Ti (2 at 2.96 and 4 at 3.10 Å). Ni has 8 Ti at 2.64 Å and 6 Ni (2 at 2.96 and 4 at 3.10 Å).", "Formation energy: −0.312 eV per atom, from ω-Ti (space group P6/mmm, ferrimagnetic in LAK, unlike the real metal; LAK puts this form 16 meV per atom lower than hcp Ti) and ferromagnetic fcc Ni (space group Fm-3m).", "Magnetism: antiferromagnetic, with no net moment. Spins are opposed in half of the Ni–Ni pairs at 2.96 Å and in all at 3.10 Å. The moments within atomic spheres, whose radii are about 0.4 of each atom's shortest bond and so grow with it, are Ni ±0.94 μB.", "This is the lowest state found from eight collinear starts. On the structure relaxed from parallel spins, rougher runs with fewer k-points give the states these energies in meV per Ni, by the share of Ni–Ni pairs that are opposed: this order (5/6 at 3.03 Å), −102; all at 3.03 Å, −96; 2/3 at 3.03 Å, −58; no moments, 0. With each relaxed and with the full k-points, this state lies 126 meV per Ni below the state without moments. The list leaves out further states, from +4.0 up.", "By our own fit to the orders' energies, the couplings compete. So a non-collinear order, which this search leaves out, is likely to be lower.", "Band gap (LAK): none, so it is a metal. The density of states at the Fermi level, averaged over about 0.1 eV, is 0.58 per eV per atom."]}, "run_times": {"this_calculation": ["VASP, LAK single point, 11 runs (light settings): from 35 s (2 atoms, 1,372 k-points) to 22 min (4 atoms, 686 k-points, spin-polarised) on 4 vCPUs, summing to 48 min.", "VASP, LAK single point, 2 runs (8 atoms, spin-polarised): 17 min (512 k-points, light settings) and 45 min (1,728 k-points) on 16 vCPUs.", "The learned potential PET-OMat, finite-difference Hessian to precondition DFT's relaxation, 12 runs: from 7 s (2 atoms) to 10 s (8 atoms) on 4 vCPUs (AMD EPYC), summing to 1.7 min.", "VASP, LAK relaxation, 7 runs: from 1.9 min (2 atoms, 13×13×13 k-mesh, spin-polarised, 2 steps) to 6.6 min (4 atoms, 7×7×7 k-mesh, spin-polarised, 3 steps) on 4 vCPUs, summing to 24 min.", "VASP, LAK relaxation, 4 runs (spin-polarised): from 8.5 min (4 atoms, 350 k-points, 5 steps) to 30 min (8 atoms, 200 k-points, 5 steps) on 16 vCPUs, summing to 82 min.", "VASP, LAK relaxation (8 atoms, 1,728 k-points, spin-polarised, 4 steps): 1.8 h on 32 vCPUs (AMD EPYC).", "VASP, LAK single point with band energies (8 atoms, 1,728 k-points, bands at 99 k-points, spin-polarised): 25 min on 16 vCPUs (AMD EPYC).", "Together these used 107 vCPU-hours."]}}